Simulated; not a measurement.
{"material": "amorphous Zr₄₈Ta₂₅Si₁₆Y₁₁ oxide", "nominal_atomic_percent": {"O": 67.43, "Si": 5.21, "Ta": 8.14, "Y": 3.58, "Zr": 15.64}, "how_its_cells_were_made": "The learned potential PET-MAD-S 1.6 cooled 6 melts of about 101 atoms (starting temperature 3800 to 4500 K) at 83 to 99 K/ps, with its pressure corrected to DFT's, to 45% of their starting temperature, and then to 300 K in a few ps. VASP, in r²SCAN+rVV10 without spin, then relaxed each glass's atoms and volume at 0 K. Springs kept the hot anions from pairing. So fast a quench leaves more disorder than a real glass has, and the composition may really crystallise or unmix.", "cell": "Number 2 of 6. One cell's values scatter about the glass's.", "atoms_in_the_cell": {"O": 66, "Si": 5, "Ta": 8, "Y": 4, "Zr": 15}, "structure": {"method": "A learned potential's quench, last relaxed in r²SCAN+rVV10 by our DFT code.", "cubic_cell_side_angstrom": 10.885, "positions_angstrom": {"O": [[4.76, 7.06, 0.25], [10.16, 5.68, 2.13], [3.09, 3.22, 10.19], [2.17, 7.83, 0.56], [3.62, 7.48, 5.04], [8.65, 3.04, 7.73], [7.78, 0.46, 6.77], [0.55, 3.43, 9.0], [8.54, 5.6, 8.15], [0.26, 8.29, 2.63], [9.33, 8.08, 7.93], [5.77, 1.24, 0.24], [2.7, 5.27, 5.96], [1.54, 4.22, 3.68], [3.48, 8.24, 8.73], [8.37, 1.4, 1.23], [5.96, 2.29, 8.35], [9.26, 10.13, 2.56], [10.72, 5.68, 6.44], [7.13, 6.11, 10.09], [8.3, 2.85, 5.12], [7.59, 8.64, 10.05], [10.73, 3.16, 5.96], [5.84, 9.8, 7.8], [4.12, 8.79, 2.06], [9.4, 8.64, 4.5], [5.38, 3.99, 1.1], [1.38, 10.14, 8.32], [3.92, 0.85, 8.9], [10.2, 3.63, 0.39], [7.92, 4.35, 1.68], [10.27, 6.16, 10.17], [6.7, 8.43, 5.1], [4.04, 0.95, 2.41], [2.92, 2.95, 7.23], [8.06, 0.35, 9.7], [1.55, 5.3, 0.7], [2.07, 9.51, 3.92], [4.96, 4.58, 8.68], [1.27, 7.81, 6.98], [0.24, 9.63, 5.82], [10.55, 0.39, 0.11], [7.58, 3.2, 10.24], [1.39, 2.25, 1.08], [2.95, 9.65, 6.3], [1.92, 1.38, 4.87], [2.16, 5.61, 8.42], [5.3, 1.37, 5.66], [9.82, 8.39, 0.12], [0.64, 0.44, 2.61], [9.82, 3.05, 2.89], [5.61, 5.54, 4.29], [6.79, 4.71, 6.49], [6.96, 9.81, 1.72], [4.95, 9.84, 10.35], [9.99, 0.85, 4.69], [5.39, 6.92, 7.16], [7.38, 7.33, 2.71], [4.09, 3.29, 4.13], [10.31, 1.02, 7.87], [7.29, 10.75, 4.18], [8.37, 6.43, 5.56], [6.68, 2.28, 2.98], [2.25, 10.71, 0.42], [3.6, 6.24, 2.37], [4.58, 10.05, 4.47]], "Si": [[1.45, 9.45, 6.9], [3.34, 9.04, 4.79], [3.56, 7.46, 1.28], [1.0, 0.66, 1.02], [9.55, 4.25, 1.77]], "Ta": [[1.32, 3.73, 10.75], [6.69, 2.72, 1.04], [4.07, 2.85, 8.66], [6.43, 6.54, 5.63], [9.3, 1.5, 6.48], [8.83, 7.13, 9.54], [0.15, 9.75, 3.72], [7.8, 8.97, 3.42]], "Y": [[9.52, 2.09, 9.72], [6.14, 3.28, 4.92], [5.62, 7.91, 9.31], [6.26, 5.93, 1.41]], "Zr": [[3.26, 5.14, 4.02], [9.0, 4.55, 6.34], [3.13, 6.87, 7.26], [2.95, 10.06, 9.55], [0.58, 2.57, 4.09], [6.14, 0.42, 9.15], [8.49, 1.32, 3.22], [5.01, 10.43, 1.45], [6.96, 4.34, 8.71], [0.32, 7.0, 0.96], [8.69, 10.09, 0.37], [1.34, 4.28, 7.23], [6.16, 10.43, 5.91], [10.11, 7.62, 6.24], [3.75, 1.25, 4.29]]}}, "density": {"method": "The volume that VASP's r²SCAN+rVV10 gave after the learned potential's quench.", "known_error": "It was 4% from the measured density (root mean square) in 45 oxide glasses and dense films.", "g_per_cm3": 5.62}, "thermal_conductivity": {"method": "Calculated by the harmonic theory of Allen and Feldman, in r²SCAN+rVV10 without spin, by our plane-wave PAW DFT code. That relaxed the cell's atoms again at its volume, to 0.003 eV/Å, and found its force constants by perturbation theory, at 500 eV and Γ. They were interpolated to 4×4×4 wavevectors, with the long-ranged forces of the Born charges. A mode's diffusivity sums its couplings to the others by the heat flux, and we gave that sum's delta function a Gaussian's standard deviation of 1.2 meV, which is four spacings of the lower half of the modes. The modes have Bose–Einstein statistics, and the structure is frozen at every temperature. Anharmonicity, the long free paths of sound waves, any electrons' heat and a film's interfaces are left out.", "known_error": "It usually reads low, and it failed its check on films. For about 55 bulk oxide glasses at room temperature, it gave a median 0.8 of the measured value, and 0.65 to 1.1 for eight in ten. About a quarter of those were measured as diffusivities, which we multiplied by our own heat capacities. For 19 oxide and nitride films the median was 0.8 too, but that range was 0.5 to 1.6, and it predicted the changes between one laboratory's films no better than assuming none. In–Zn and In–Ga–Zn oxides read 0.45 to 0.75, and no oxide of Hf or Zr could be checked. Other temperatures are nearly unchecked, and the cold values can be much lower still, as Si₃N₄'s was at 100 K.", "at_300_k_w_per_m_k": 0.749, "along_x_y_and_z_at_300_k_w_per_m_k": [0.77, 0.78, 0.695], "by_temperature_w_per_m_k": {"100 K": 0.384, "150 K": 0.523, "200 K": 0.623, "250 K": 0.696, "300 K": 0.749, "400 K": 0.816, "500 K": 0.854, "600 K": 0.877}}, "dielectric_response": {"method": "Perturbation theory in r²SCAN+rVV10 by our DFT code, on a shifted 2×2×2 mesh, with the ions' part from the harmonic modes at Γ. One soft mode can dominate that part in a cell.", "known_error": "These weren't themselves checked against measurements. In 356 oxide cells both constants were a median 2% above those of a method in VASP, whose static constant erred by about 25% against measured oxides. That one was 1.6 to 1.8 times too high for five of nine films with much La or Zr, and only 0.4 to 0.6 of the four highest measured constants, those of Nb₂O₅, SrTa₂O₆, LaLuO₃ and a bismuth borate.", "electronic_dielectric_constant": 4.01, "static_dielectric_constant": 16.2, "mean_born_charges_e": {"O": -2.33, "Si": 3.69, "Ta": 5.48, "Y": 3.94, "Zr": 5.07}}, "run_times": ["r²SCAN+rVV10 relaxation, perturbation theory with a field and Allen–Feldman sums in our DFT code (98 atoms): 518 s on 16 vCPUs (AMD EPYC)."]}